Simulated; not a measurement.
{"formula": "Cs3Fe2Cl9", "space_group": "P-3m1", "property": "lattice thermal conductivity", "of": {"temperature_K": 300}, "method": {"name": "harmonic phonons by finite displacements in r²SCAN+U+rVV10", "program": "Our DFT code for the forces and phonopy 4.13 for the interpolation, with our own scripts for the force constants and sums", "known_error": "In our tests of r²SCAN, 11 of 136 crystals with a measured structure had an imaginary mode, and in 7 crystals whose lowest mode was at 20i to 73i cm⁻¹, VASP's lay within 9 cm⁻¹ of it."}, "notes": ["The remaining notes are on the crystal's structure and ground state.", "A real form can lie above another if it is made at high pressure or temperature. DFT can also misrank two forms, as r²SCAN puts rutile above anatase, and hcp Co above bcc.", "In our tests on five chlorides and bromides, the gap in r²SCAN with a U was up to 1.5 eV too narrow.", "r²SCAN+U+rVV10 can choose the wrong magnetic order, or give one to a crystal that really has none."], "caution": "Some of these results are doubtful; see the notes after them.", "values": {"conductivity_W_per_m_K": null}, "structure": {"cell": {"a": 7.1, "c": 8.819}, "sites": [["Cs", "1a", 0, 0, 0], ["Cs", "2d", "1/3", "2/3", 0.3394], ["Fe", "2d", "1/3", "2/3", 0.8194], ["Cl", "3e", 0.5, 0, 0], ["Cl", "6i", 0.1747, 0.8253, 0.684]], "relaxed_in": "r²SCAN+U+rVV10 (U = 2.5 eV on Fe)", "starting_structure": "a calculated one from the Materials Project"}, "ground_state": {"method": "r²SCAN+U+rVV10", "program": "our DFT code", "energy_above_hull_meV_per_atom": 29, "magnetic_order": "antiferromagnetic"}, "notes_on_the_results": {"notes": ["No conductivity was calculated, since the Boltzmann equation needs every phonon to be real.", "There are imaginary modes at 4 of the 4 wavevectors that were calculated. The lowest calculated mode is 75i cm⁻¹ at A. It has 72% of its kinetic energy on Cl and 28% on Fe, and moves the atoms mostly perpendicular to c. Cl moves furthest. So the crystal would distort at 0 K, unless zero-point motion prevents it. Heat can make such a structure stable, which harmonic phonons can't show.", "The remaining notes are on the crystal's structure and ground state.", "The crystal lies 29 meV per atom above another structure of this formula, a measured one (COD 4031468) in space group P6_3/mmc."]}, "run_times": {"this_property": ["Our DFT code, r²SCAN+U+rVV10 single point, 48 runs (spin-polarised): from 14 s (14 atoms, 72 k-points) to 56 s (28 atoms, 36 k-points) on 16 vCPUs (AMD EPYC), summing to 31 min.", "Our DFT code, PBEsol+U single point, 2 runs (14 atoms, spin-polarised): 14 s (36 k-points) and 27 s (135 k-points) on 4 vCPUs (AMD EPYC).", "Our DFT code, PBEsol+U relaxation (14 atoms, 36 k-points, spin-polarised, 6 steps): 27 s on 4 vCPUs (AMD EPYC).", "Our DFT code, PBEsol+U single point with band energies (14 atoms, 135 k-points, bands at 26 k-points, spin-polarised): 15 s on 16 vCPUs (AMD EPYC).", "Our DFT code, PBEsol+U single point with band energies (14 atoms, 135 k-points, bands at 8 k-points, spin-polarised): 34 s on 4 vCPUs (AMD EPYC).", "Our DFT code, PBEsol+U DFPT permittivity and Born charges with their ground state (14 atoms, 36 k-points, further k-points of its own for the field's response, spin-polarised): 58 s on 16 vCPUs (AMD EPYC).", "phonopy, phonon spectrum and thermal properties from given force constants (14 atoms): 3 s on 4 vCPUs (AMD EPYC).", "phonopy, phonon density of states from given force constants (14 atoms): 2 s on 4 vCPUs (AMD EPYC).", "Together these used 8.8 vCPU-hours."]}}